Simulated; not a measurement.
{"material": "amorphous SiO₂/largely crystalline HfO₂ with an oxide layer of 75% Li and 25% Mo", "family": "dipole layers between amorphous silica and largely crystalline hafnia", "design": {"dopant": "Mo", "codopant": "Li", "share": 75}, "added_cations_1e14_per_cm2": {"Li": 5.44, "Mo": 1.81}, "method": "Learned potentials made this structure. NEP89 quenched the two films, and PET-MAD relaxed them, and then, with every mass set to 25 u, melted the middle of the stack at 5000 K, held it at 3200 K for 4.5 ps, cooled it to 1400 K in 9 ps and then to 100 K, and relaxed it. r²SCAN at 500 eV (PAW, Γ point, dipole correction) then relaxed it for up to 12 steps, towards 0.12 eV/Å. Atoms tagged 0 stayed where the potentials put them, and those tagged 2 moved as one body. The undoped stacks' and crystalline oxides' values were calculated beforehand in the DFT code, with the same PAW files. A threshold shift is the vacuum step of a blank, which is the same stack with a layer of HfO₂, less this stack's.", "check_against_measurements": "This method missed its check: for six elements, differences between mean shifts were 0.32 V off, where 0.25 was allowed and predicting no change gives 0.44. That supports a large change's direction, and not its size. The other quantities are unchecked. No measured shift was compared for Li. No measured shift was compared for Mo.", "limits": "There is no silicon channel, gate metal or fixed charge, and the layer was put at the interface by hand. The potentials have no explicit long-range electrostatics. PET-MAD's energies favour large dipoles more than r²SCAN's do, so it probably exaggerates differences between layers. The slab's free faces can set its gap. The melt's height is fixed by an assumed volume for each oxide, which the added thickness mostly repeats.", "note": "This is one small glass. Its step scatters from glass to glass by 0.6 to 1.2 V, depending on the layer, so only the mean of many is a prediction. A state's shares are as the DFT code divides it among the atoms, and another division would give other shares.", "zero_of_the_shifts": "The blank only adds HfO₂ to HfO₂, which should shift nothing, yet its vacuum step lies 0.26 ± 0.05 V from that of the stack with no layer, for an unknown cause. So the zero of these shifts is unsure by about that much, and those from the blank were mostly more negative than the measured ones.", "threshold_shift_of_all_cells_V": {"mean": -0.818, "standard_error": 0.082, "cells": 128, "mean_from_the_stack_with_no_layer": -0.553}, "r2SCAN": {"vacuum_step_hafnia_less_silica_eV": -0.086, "slab_gap_eV": 3.5, "highest_filled_state_shares": {"Si": 0.0, "O": 0.92, "Hf": 0.05, "Mo": 0.0, "Li": 0.02}, "lowest_empty_state_shares": {"Si": 0.0, "O": 0.39, "Hf": 0.06, "Mo": 0.55, "Li": 0.01}, "threshold_shift_V": -0.765, "largest_force_left_eV_per_angstrom": 0.089, "dopants": {"Li": {"effective_coordination_number": 3.09, "oxygen_bond_angstrom": 1.979, "share_of_its_oxygens_on_Si": 0.11, "share_of_its_oxygens_on_Hf": 0.72}, "Mo": {"effective_coordination_number": 4.01, "oxygen_bond_angstrom": 1.797, "share_of_its_oxygens_on_Si": 0.0, "share_of_its_oxygens_on_Hf": 0.62}}, "Si_O_Si_bridges": 48, "oxygens_on_one_Si": 0, "O_O_bonds": 0}, "structure_from_the_learned_potentials": {"cell_angstrom": [10.5, 10.5, 28.0], "elements": "Si O Si O O O O O O Si O O O O Si Si O Si O Si O O O O Si O Si Si O O Si O O Si Si Si O O O Si O Si O O O Si Si Si Si O O O O O O O O O O O Si Si O O Si O O Si O O O O O O O Hf Hf O O Hf O O O Hf O O Hf O Hf O O Hf O Hf O O Hf Hf O O Hf O O Hf O O O O Hf Hf Hf O O O O O Hf O Hf O O O O O O O O Hf Hf O O O Hf Hf Hf O O O O O O Hf Hf O O Mo Li Li O O O Li Li Mo Li Li O O O O O", "tags": "00010100001101010001111001111001111101100101001000011001000111011110001111212111112121212121211111221211212122221112212222211211122122121222122211111111111111111", "positions_angstrom": [[9.522, 5.212, 6.242], [1.116, 10.161, 7.453], [8.882, 2.516, 6.235], [1.433, 9.805, 11.506], [2.77, 6.05, 5.41], [8.225, 2.92, 12.226], [8.828, 3.955, 5.458], [6.67, 3.954, 8.808], [2.35, 8.626, 5.528], [1.227, 9.735, 5.863], [0.404, 7.477, 12.303], [9.116, 5.498, 12.318], [7.623, 1.512, 5.968], [4.555, 8.337, 9.86], [9.323, 7.994, 6.182], [3.386, 4.421, 8.984], [2.025, 3.406, 5.147], [4.542, 7.228, 8.693], [2.175, 1.933, 7.198], [2.552, 0.326, 10.961], [8.576, 1.204, 10.294], [0.77, 1.854, 9.366], [2.33, 1.862, 11.405], [5.944, 7.46, 7.874], [6.15, 8.318, 6.494], [3.995, 10.329, 11.564], [9.395, 7.031, 11.831], [10.266, 8.011, 9.239], [2.758, 0.258, 9.351], [8.635, 5.38, 7.61], [1.447, 2.0, 5.741], [7.378, 9.369, 10.262], [6.178, 2.06, 10.716], [7.233, 9.202, 11.874], [9.237, 4.041, 11.582], [1.332, 2.865, 10.548], [1.71, 0.561, 5.02], [4.262, 3.081, 9.232], [5.772, 8.566, 12.201], [3.375, 7.465, 5.978], [9.518, 6.581, 5.4], [7.567, 1.625, 11.502], [7.717, 8.217, 6.074], [4.25, 5.76, 9.34], [3.365, 7.484, 7.603], [2.111, 4.739, 6.123], [1.557, 8.18, 11.405], [8.258, 4.146, 8.585], [6.875, 0.624, 7.134], [3.033, 4.495, 7.419], [9.944, 7.774, 7.688], [7.382, 0.267, 12.409], [0.229, 3.419, 11.584], [5.924, 9.937, 6.586], [8.842, 2.826, 7.833], [9.918, 9.558, 9.593], [4.935, 7.755, 5.523], [0.576, 4.932, 6.622], [10.242, 9.147, 5.494], [1.279, 7.774, 9.832], [8.497, 10.29, 9.514], [5.797, 2.667, 9.224], [5.98, 1.523, 8.127], [9.332, 7.078, 10.202], [4.381, 8.724, 11.405], [8.894, 4.295, 10.035], [8.356, 8.154, 12.408], [1.67, 0.915, 8.35], [10.326, 1.927, 5.863], [8.086, 10.448, 7.98], [2.052, 4.159, 9.877], [3.081, 7.865, 11.911], [1.218, 3.762, 15.946], [3.799, 0.127, 16.114], [1.394, 4.692, 22.976], [6.89, 5.243, 15.29], [8.4, 6.137, 21.446], [6.064, 10.089, 14.828], [4.902, 0.793, 19.214], [3.255, 6.751, 18.509], [8.482, 4.168, 15.483], [1.54, 0.946, 19.316], [6.643, 2.302, 20.97], [6.657, 1.913, 18.662], [1.388, 2.249, 22.913], [5.477, 2.213, 13.502], [3.143, 3.545, 22.552], [0.601, 3.59, 18.689], [6.644, 3.552, 22.556], [8.17, 3.629, 18.378], [4.898, 9.943, 22.972], [2.429, 3.129, 19.07], [10.141, 7.544, 20.955], [10.275, 0.446, 18.313], [7.179, 7.356, 14.954], [1.398, 6.514, 19.308], [9.876, 3.97, 16.946], [3.245, 0.131, 18.061], [6.648, 10.271, 21.159], [8.4, 9.949, 22.97], [6.699, 5.072, 18.771], [3.148, 5.016, 21.16], [10.046, 5.944, 17.185], [3.16, 4.496, 16.097], [10.144, 10.271, 21.148], [4.127, 3.775, 11.83], [3.142, 2.294, 20.964], [3.017, 2.21, 17.459], [4.898, 0.886, 21.45], [10.147, 8.798, 22.538], [1.395, 0.883, 21.437], [10.136, 2.298, 20.958], [3.155, 4.701, 18.159], [3.316, 5.08, 14.097], [3.583, 8.692, 18.133], [8.396, 2.256, 22.922], [4.898, 6.134, 21.449], [6.471, 1.573, 16.754], [3.149, 8.797, 22.542], [6.658, 7.55, 20.964], [3.151, 7.543, 20.96], [3.149, 10.267, 21.152], [4.892, 4.695, 22.98], [3.246, 6.528, 16.488], [5.218, 3.96, 15.614], [1.397, 7.501, 22.908], [1.371, 10.47, 16.97], [1.591, 1.658, 15.708], [5.085, 1.492, 15.374], [8.407, 7.506, 22.92], [6.646, 5.022, 21.166], [9.938, 9.006, 18.217], [8.395, 0.89, 21.444], [1.396, 6.129, 21.442], [10.052, 7.128, 18.727], [4.89, 2.252, 22.926], [8.45, 0.947, 19.251], [4.902, 7.502, 22.918], [8.397, 4.7, 22.977], [10.146, 5.016, 21.156], [5.051, 6.341, 19.351], [6.652, 8.799, 22.548], [10.143, 3.546, 22.548], [1.398, 9.943, 22.963], [10.066, 1.804, 16.796], [4.604, 3.985, 13.461], [9.603, 3.541, 19.698], [9.295, 1.127, 15.051], [6.698, 8.863, 17.345], [6.042, 5.069, 13.368], [5.52, 3.515, 18.84], [3.731, 8.419, 16.18], [6.143, 8.202, 19.149], [7.2, 9.003, 15.688], [4.606, 1.824, 11.85], [0.262, 9.675, 15.376], [0.559, 0.785, 14.406], [8.808, 9.736, 15.562], [8.352, 6.248, 19.388], [3.299, 2.55, 14.82], [6.522, 5.912, 17.066]]}, "structure_after_r2SCAN": {"cell_angstrom": [10.5, 10.5, 28.0], "elements": "Si O Si O O O O O O Si O O O O Si Si O Si O Si O O O O Si O Si Si O O Si O O Si Si Si O O O Si O Si O O O Si Si Si Si O O O O O O O O O O O Si Si O O Si O O Si O O O O O O O Hf Hf O O Hf O O O Hf O O Hf O Hf O O Hf O Hf O O Hf Hf O O Hf O O Hf O O O O Hf Hf Hf O O O O O Hf O Hf O O O O O O O O Hf Hf O O O Hf Hf Hf O O O O O O Hf Hf O O Mo Li Li O O O Li Li Mo Li Li O O O O O", "tags": "00010100001101010001111001111001111101100101001000011001000111011110001111212111112121212121211111221211212122221112212222211211122122121222122211111111111111111", "positions_angstrom": [[9.522, 5.212, 6.242], [1.116, 10.161, 7.453], [8.882, 2.516, 6.235], [1.495, 9.889, 11.496], [2.77, 6.05, 5.41], [8.217, 2.936, 12.229], [8.828, 3.955, 5.458], [6.67, 3.954, 8.808], [2.35, 8.626, 5.528], [1.227, 9.735, 5.863], [0.41, 7.551, 12.271], [9.174, 5.502, 12.294], [7.623, 1.512, 5.968], [4.583, 8.33, 9.854], [9.323, 7.994, 6.182], [3.378, 4.435, 8.988], [2.025, 3.406, 5.147], [4.542, 7.228, 8.693], [2.175, 1.933, 7.198], [2.656, 0.379, 10.946], [8.522, 1.219, 10.283], [0.772, 1.837, 9.378], [2.438, 1.939, 11.364], [5.944, 7.46, 7.874], [6.15, 8.318, 6.494], [4.06, 10.329, 11.527], [9.418, 7.047, 11.828], [10.269, 8.035, 9.244], [2.799, 0.299, 9.325], [8.635, 5.38, 7.61], [1.447, 2.0, 5.741], [7.38, 9.366, 10.286], [6.148, 2.125, 10.775], [7.23, 9.199, 11.906], [9.252, 4.038, 11.581], [1.341, 2.874, 10.537], [1.71, 0.561, 5.02], [4.272, 3.119, 9.31], [5.775, 8.565, 12.216], [3.375, 7.465, 5.978], [9.518, 6.581, 5.4], [7.55, 1.634, 11.52], [7.717, 8.217, 6.074], [4.248, 5.765, 9.332], [3.365, 7.484, 7.603], [2.111, 4.739, 6.123], [1.576, 8.252, 11.396], [8.258, 4.146, 8.585], [6.875, 0.624, 7.134], [3.033, 4.495, 7.419], [9.944, 7.774, 7.688], [7.358, 0.276, 12.428], [0.234, 3.39, 11.576], [5.924, 9.937, 6.586], [8.842, 2.826, 7.833], [9.91, 9.583, 9.593], [4.935, 7.755, 5.523], [0.576, 4.932, 6.622], [10.242, 9.147, 5.494], [1.291, 7.846, 9.818], [8.477, 10.292, 9.526], [5.802, 2.663, 9.25], [5.98, 1.523, 8.127], [9.343, 7.092, 10.195], [4.399, 8.728, 11.402], [8.91, 4.284, 10.027], [8.351, 8.135, 12.419], [1.67, 0.915, 8.35], [10.326, 1.927, 5.863], [8.086, 10.448, 7.98], [2.012, 4.17, 9.822], [3.085, 7.889, 11.887], [0.901, 4.926, 16.204], [3.638, 1.126, 16.476], [1.1, 5.856, 23.25], [6.517, 6.285, 15.465], [8.106, 7.301, 21.72], [5.817, 11.179, 15.067], [4.604, 1.95, 19.474], [2.954, 7.848, 18.78], [8.159, 5.322, 15.701], [1.258, 2.097, 19.585], [6.349, 3.466, 21.244], [6.362, 3.06, 18.941], [1.094, 3.413, 23.187], [5.135, 3.112, 13.773], [2.849, 4.709, 22.826], [0.312, 4.702, 18.925], [6.35, 4.716, 22.83], [7.912, 4.81, 18.645], [4.604, 11.107, 23.246], [2.132, 4.231, 19.319], [9.847, 8.708, 21.229], [9.973, 1.628, 18.599], [6.836, 8.39, 15.066], [1.091, 7.656, 19.578], [9.534, 5.144, 17.21], [2.948, 1.245, 18.348], [6.354, 11.436, 21.433], [8.106, 11.113, 23.244], [6.408, 6.239, 19.004], [2.854, 6.18, 21.434], [9.729, 7.101, 17.48], [2.872, 5.588, 16.362], [9.85, 11.435, 21.423], [3.698, 4.481, 12.056], [2.848, 3.458, 21.239], [2.721, 3.339, 17.666], [4.604, 2.05, 21.724], [9.854, 9.962, 22.812], [1.101, 2.047, 21.712], [9.842, 3.462, 21.233], [2.852, 5.812, 18.432], [2.997, 6.035, 14.316], [3.154, 9.8, 18.423], [8.102, 3.42, 23.196], [4.604, 7.298, 21.723], [6.226, 2.688, 17.034], [2.855, 9.961, 22.817], [6.364, 8.714, 21.238], [2.857, 8.707, 21.234], [2.856, 11.432, 21.426], [4.598, 5.859, 23.254], [3.007, 7.611, 16.742], [4.875, 4.935, 15.85], [1.103, 8.665, 23.182], [1.078, 11.661, 17.218], [1.191, 2.833, 15.963], [4.788, 2.561, 15.699], [8.113, 8.67, 23.195], [6.353, 6.186, 21.441], [9.652, 10.188, 18.498], [8.101, 2.054, 21.718], [1.103, 7.293, 21.716], [9.756, 8.306, 19.012], [4.596, 3.416, 23.2], [8.159, 2.109, 19.526], [4.609, 8.666, 23.193], [8.103, 5.864, 23.251], [9.852, 6.18, 21.43], [4.772, 7.502, 19.601], [6.359, 9.963, 22.822], [9.849, 4.71, 22.822], [1.104, 11.107, 23.237], [9.711, 2.953, 17.063], [4.199, 4.847, 13.674], [9.341, 4.73, 19.975], [8.915, 2.197, 15.394], [6.418, 9.853, 17.518], [5.666, 5.899, 13.555], [5.254, 4.673, 19.097], [3.491, 9.568, 16.509], [5.961, 9.302, 19.414], [6.914, 10.026, 15.86], [4.418, 2.671, 12.039], [-0.023, 10.813, 15.679], [0.162, 1.928, 14.676], [8.537, 10.726, 15.771], [8.033, 7.453, 19.645], [2.96, 3.558, 15.04], [6.156, 6.938, 17.241]]}, "run_times": ["melt and quench of 2 cells with the learned potential PET-MAD, 64 runs (161 atoms): 2,026 to 5,312 s each on 4 vCPUs (AMD EPYC, Intel Xeon).", "r²SCAN relaxation, 128 runs (161 atoms): 101 to 1,311 s each on 16 vCPUs (AMD EPYC, Intel Xeon).", "HSE06 single point, 4 runs (161 atoms): 416 to 1,036 s each on 16 vCPUs (AMD EPYC, Intel Xeon)."]}